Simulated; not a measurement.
{"fragment": "Al(CH3CH(CH2)CH3)3Br", "formula": "AlC12H27Br", "abbreviations": {"CH3CH(CH2)CH3": "isobutyl, C4H9"}, "face": "Al₃Sc(111)", "about": "Part of a network of reactions for the thermal atomic layer deposition of Al3Sc on itself. The slab was cut from the crystal at rev-vdW-DF2's lattice (a = 4.094 Å), and is 7.3 Å thick, with its lowest 50% of atoms held and Al and Sc outermost. In rev-vdW-DF2 it had the lowest surface energy of 9 endings of 5 low-index faces that aren't polar, each in its smallest cell, at chemical potentials midway between those of the film's equilibria with its two neighbouring solids. In rev-vdW-DF2's tests of this slab with Cl, CO and an adatom, a finer k-mesh than the energies' moved an energy of adsorption by up to 0.03 eV (2.3%), a wider cell (where the site was the same) by 0.04 eV (2.8%), and more held layers by 0.11 eV (7.6%), where the percentages are of those energies' mean size.", "method": "Plane-wave PAW DFT. rev-vdW-DF2 made the structures and vibrations, from starts that learned potentials proposed, and r²SCAN+rVV10, optB88-vdW and RPBE are single points on those structures. optB88-vdW is close kin to rev-vdW-DF2, so their agreement shows little, and RPBE has no dispersion, so it binds large fragments too weakly. A star marks what is adsorbed. Each fragment is alone in its cell on a clean face, where a film that grows is crowded and rough. Energies are electronic, with no zero-point energy unless they say so. The slab is Al84Sc28, with its lowest 56 atoms held, in a cell of 2.03 nm² by 27.5 Å, with a dipole correction. Its k-mesh is 2×2 shifted for structures and 2×2 shifted for energies, which are extrapolated from a Gaussian smearing of 0.2 eV. Each energy had a search for lower electronic states. rev-vdW-DF2's also tested for a magnet, and the other methods have spin only where it found one. Free molecules and solids were relaxed in rev-vdW-DF2 too, in cells and meshes of their own, and each method has one cutoff for them and the slab. Atoms count as bonded within 1.22 times the sum of their covalent radii plus 0.1 Å, and hollows of different stacking aren't told apart. Wavenumbers are with the slab held still, so by the reduced mass the stretch of a bond to one of its atoms is too low, by up to about half where that atom is much the lighter.", "search": "The learned potential PET-MAD relaxed 112 starts, which were made by docking it at random sites. It then tried 96 changes to the lowest. Another learned potential relaxed 144 more starts. DFT relaxed 4 of the proposed structures.", "known_errors": ["Against 9 binding energies of H, O and small molecules on Ru, Rh and Ir, derived from measurements, the mean absolute error was 0.33 eV (29% of the mean size) in rev-vdW-DF2, 0.49 (43%) in r²SCAN+rVV10, 0.33 (29%) in optB88-vdW and 0.29 (25%) in RPBE. In rev-vdW-DF2, all of them were too strong. RPBE's error is mostly that of NH₃ and two alkanes, which it binds too weakly or not at all. In rev-vdW-DF2, 7 differences between them of over 0.2 eV (0.61 on average) were 25% off, and 100% had the right sign. So rev-vdW-DF2 missed our pass mark (0.2 eV and 25%, with differences under 50% off and 85% right in sign). Trends between faces are barely tested. No measured case had a halogen, a precursor or a large ligand, or was on Mo or a compound.", "In all 26 whole reactions that were checked against tabulated enthalpies (of metal halides, carbonyls and RuO₄), all four methods put the way from the gaseous precursor to the film too far uphill, by a mean 1.6 to 1.9 eV a molecule (47% to 57% of the mean size). Their spread doesn't show this error, and how it's shared among the steps is unknown.", "A random 75 early fragments were searched again, about three times as hard and from another seed. In rev-vdW-DF2 that found a state over 0.1 eV lower (3% of a mean formation energy) in 6 of them, by at most 0.8 eV. The larger ones among them had had about 50 to 65 starts on PET-MAD, where later ones have 112."], "first_starts_that_became_something_else_on_PET-MAD": {"Al(CH3CH(CH2)CH3)3* + Br*": 33, "Al(CH3CH(CH2)CH3)2* + CH3CH(CH2)CH3* + Br*": 1}, "formation_energy_eV": {"reaction": "Al(solid) + HBr(g) + 12 CH4(g) → Al(CH3CH(CH2)CH3)3Br* + 11 H2(g)", "rev-vdW-DF2": 4.73, "r²SCAN+rVV10": 5.62, "optB88-vdW": 4.25, "RPBE": 8.95, "range": "4.70 eV, 80% of their mean size (1.37 eV without RPBE)", "signs": "agree"}, "in_rev-vdW-DF2": {"bonded": "Br to 1 Al and 1 Sc; C to 1 Sc; H to 1 Sc", "bonds_to_the_slab_Å": {"Br2–Al(s)": [2.78], "Br2–Sc(s)": [2.85], "C29–Sc(s)": [2.61], "H33–Sc(s)": [2.21]}, "own_bonds_Å": {"Al1–Br2": 2.69, "Al1–C3": 1.98, "C3–C6": 1.56, "C6–C8": 1.53, "C6–C12": 1.53, "Al1–C16": 1.99, "C16–C19": 1.55, "C19–C21": 1.53, "C19–C25": 1.53, "Al1–C29": 2.04, "C29–C32": 1.53, "C32–H33": 1.14, "C32–C34": 1.53, "C32–C38": 1.53}, "bader_charge_e": -0.95, "bader_charges_e": {"Al1": 2.23, "Br2": -0.78, "C3": -0.68, "C6": 0.08, "C8": 0.03, "C12": 0.02, "C16": -0.67, "C19": 0.09, "C21": -0.01, "C25": 0.02, "C29": -0.68, "C32": 0.04, "C34": 0.02, "C38": 0.02}, "work_function_eV": {"clean": 4.43, "with_it": 4.24}, "d_band_centre_of_the_bonded_atoms_when_clean_eV": 1.96, "largest_move_of_a_slab_atom_Å": 0.36, "wavenumbers_cm-1": "31 37 42 43 51 54 67 70 73 91 94 98 106 111 112 128 134 147 176 201 224 240 248 252 262 268 283 342 353 354 359 370 374 408 436 451 554 561 613 642 645 735 791 803 808 885 886 895 931 933 934 936 938 945 950 999 1007 1016 1045 1058 1101 1126 1136 1141 1158 1160 1174 1177 1178 1248 1291 1301 1305 1306 1317 1329 1341 1349 1356 1360 1370 1390 1395 1397 1420 1423 1430 1431 1432 1437 1441 1443 1445 1451 1452 1452 2440 2692 2802 2810 2816 2848 2877 2900 2915 2918 2919 2925 2929 2930 2943 2943 2974 2977 2979 2980 2994 2995 2995 2996 2998 3001 3004", "poses_and_their_eV_above_it_on_the_structures_mesh": [["Br to 1 Al and 1 Sc; C to 1 Sc; H to 1 Sc", 0.0], ["Br to 1 Al and 1 Sc; C to 1 Sc", 0.08], ["Br to 1 Sc; C to 1 Sc; H to 1 Sc", 0.13], ["Br to 1 Sc", 0.24]], "structure_Å": "Al1 0.00 0.00 3.85; Br2 1.37 -1.68 2.26; C3 1.56 0.71 4.85; H4 1.17 1.52 5.50; H5 1.95 -0.05 5.54; C6 2.71 1.26 3.96; H7 2.41 1.25 2.89; C8 3.06 2.71 4.29; H9 2.19 3.38 4.18; H10 3.86 3.09 3.63; H11 3.42 2.79 5.33; C12 3.96 0.38 4.06; H13 3.74 -0.67 3.82; H14 4.36 0.41 5.08; H15 4.75 0.72 3.37; C16 -1.38 -1.22 4.60; H17 -0.91 -2.09 5.10; H18 -1.82 -0.63 5.43; C19 -2.53 -1.70 3.68; H20 -2.68 -0.97 2.86; C21 -2.20 -3.04 3.02; H22 -3.03 -3.36 2.36; H23 -1.25 -3.00 2.45; H24 -2.09 -3.84 3.77; C25 -3.87 -1.81 4.42; H26 -3.79 -2.54 5.25; H27 -4.16 -0.84 4.86; H28 -4.67 -2.14 3.75; C29 -0.76 1.32 2.49; H30 -1.32 0.60 1.83; H31 0.17 1.66 1.96; C32 -1.63 2.50 2.90; H33 -2.02 3.07 2.00; C34 -0.84 3.54 3.69; H35 -1.45 4.44 3.88; H36 0.06 3.87 3.14; H37 -0.51 3.13 4.66; C38 -2.89 2.06 3.65; H39 -3.56 2.92 3.82; H40 -3.46 1.31 3.07; H41 -2.63 1.62 4.62; Sc(s) 2.99 -1.53 -0.08; Al(s) 0.22 -2.59 -0.10; Sc(s) -1.32 2.20 0.09"}, "run_times": ["a search for a fragment's poses with the learned potential PET-MAD (153 atoms): 1,938 s on 16 vCPUs (Intel Xeon).", "relaxations with a learned potential, and not DFT (153 atoms): 44 s on one shared H100.", "rev-vdW-DF2 relaxation of a slab, 5 runs (112 to 153 atoms): 53 to 1,118 s each on 16 vCPUs (AMD EPYC, Intel Xeon).", "rev-vdW-DF2 single point on a slab, with a search for lower electronic states, 3 runs (112 to 153 atoms): 47 to 405 s each on 16 vCPUs (AMD EPYC).", "r²SCAN+rVV10 single point on a slab, with a search for lower electronic states, 2 runs (112 to 153 atoms): 153 to 662 s each on 16 vCPUs (AMD EPYC, Intel Xeon).", "optB88-vdW single point on a slab, with a search for lower electronic states, 2 runs (112 to 153 atoms): 37 to 48 s each on 16 vCPUs (AMD EPYC).", "RPBE single point on a slab, with a search for lower electronic states, 2 runs (112 to 153 atoms): 37 to 58 s each on 16 vCPUs (AMD EPYC, Intel Xeon).", "rev-vdW-DF2 force constants of an adsorbate by finite differences in the DFT code, 7 runs (153 atoms): 815 to 4,489 s each on 16 vCPUs (AMD EPYC, Intel Xeon)."]}